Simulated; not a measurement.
{"material": "amorphous P₂Zr₂O₉ on GaAs", "family": "amorphous insulators on silicon, germanium and other cubic channels", "design": {"channel": "GaAs", "host": "Zr", "guest": "P", "share": 0.5, "nitrogen": 0}, "what": "one cell of amorphous P₂Zr₂O₉", "formula": "Zr16O72P16", "method": "Quenched from the melt with the learned potential PET-MAD, which also gave the vibrations, and relaxed with its cell in r²SCAN (our DFT code). The gap with vibrations is from one snapshot, so its difference from the gap at rest is noisy. A gap is at Γ. It passes over one filled level for every 20 anions, and up to as many empty ones that are spread over fewer than ten atoms. The optical permittivity is from r²SCAN in VASP.", "check_against_measurements": {"summary": "This method failed its check, against internal photoemission from one group on 12 channels and photoemission from seven groups on silicon. Between channels, a change in the insulator's conduction edge over the channel's valence edge was 0.68 eV off (root mean square), where 0.5 was allowed and predicting no change gives 0.70. A change of insulator was 0.69 eV off for electrons, against 0.64, and 0.87 for holes, against 0.92. Without silica, both were about twice as far off as predicting no change. Against internal photoemission, the conduction edges of insulators other than silica lay 0.5 eV too low on silicon, on average, and 0.5 eV too high on germanium. Barriers for holes were 0.7 eV too high on average, and Al₂O₃'s and HfO₂'s on silicon 0.9 to 2.3 eV too high. Nine of the alloy channels weren't compared, SiGe among them. The channel's gap, which the barrier for electrons subtracts, is unchecked, as are the density, the permittivity and the bonds.", "properties": {}}, "caveats": ["By our own rule, a cell is partly crystallised if its cations' strongest Bragg peak is over half a perfect crystal's. Glassy ones have 0.15 to 0.4 of it, and some lie between.", "The hybrid's gaps of these glasses can miss those of real films by about 2 eV either way. Silica's is 9.9 eV against a measured 8.9 (Afanas'ev and Stesmans, 2000)."], "quench_ps": 14.7, "partly_crystallised": false, "density_g_cm3": 3.406, "optical_permittivity_zz": 2.945, "gap_ev": {"r2scan": 4.958, "hse06": 6.125, "dielectric_dependent_pbe0": 7.837, "dielectric_dependent_pbe0_with_vibrations": 7.625}, "cations": {"P": {"anions_around": 4.0, "median_bond_angstrom": 1.522}, "Zr": {"anions_around": 6.062, "median_bond_angstrom": 2.106}}, "largest_force_left_ev_angstrom": 0.042, "structure_from_learned_potential": {"lattice_angstrom": [[11.503, 0.0, 0.0], [0.0, 11.503, 0.0], [0.0, 0.0, 11.503]], "sites_fractional": [["O", 0.802, 0.0599, 0.0952], ["P", 0.3718, 0.7643, 0.1082], ["Zr", 0.3747, 0.1288, 0.3536], ["O", 0.3266, 0.6082, 0.3362], ["P", 0.5714, 0.6027, 0.5818], ["O", 0.152, 0.4289, 0.8137], ["O", 0.9845, 0.5027, 0.4709], ["P", 0.5765, 0.4369, 0.182], ["O", 0.2544, 0.0562, 0.9435], ["O", 0.8203, 0.3994, 0.5822], ["Zr", 0.9966, 0.589, 0.309], ["O", 0.3806, 0.0742, 0.526], ["O", 0.9599, 0.7567, 0.9608], ["O", 0.9535, 0.2434, 0.9486], ["O", 0.496, 0.7289, 0.1424], ["Zr", 0.4161, 0.057, 0.0255], ["O", 0.1673, 0.4511, 0.0498], ["O", 0.245, 0.4337, 0.51], ["Zr", 0.6878, 0.3621, 0.7385], ["O", 0.7846, 0.9962, 0.8921], ["O", 0.6221, 0.7052, 0.6687], ["P", 0.8073, 0.3569, 0.2687], ["O", 0.2982, 0.5836, 0.7425], ["O", 0.2843, 0.3342, 0.197], ["O", 0.4783, 0.0671, 0.7242], ["O", 0.9931, 0.4898, 0.6805], ["O", 0.8314, 0.2802, 0.1645], ["O", 0.0769, 0.2829, 0.1538], ["O", 0.8762, 0.7015, 0.349], ["O", 0.0057, 0.8146, 0.7584], ["Zr", 0.2527, 0.5396, 0.9126], ["Zr", 0.1737, 0.5091, 0.6431], ["Zr", 0.3233, 0.7495, 0.6387], ["O", 0.2979, 0.796, 0.4463], ["O", 0.5654, 0.3697, 0.8695], ["O", 0.3813, 0.88, 0.0445], ["O", 0.1342, 0.6711, 0.8693], ["Zr", 0.9722, 0.3913, 0.8468], ["O", 0.9405, 0.2589, 0.7151], ["P", 0.7223, 0.9947, 0.0124], ["O", 0.3878, 0.0925, 0.1803], ["O", 0.3013, 0.7924, 0.2255], ["O", 0.0195, 0.644, 0.1381], ["O", 0.6805, 0.2261, 0.6237], ["O", 0.4266, 0.2245, 0.9552], ["Zr", 0.3193, 0.429, 0.3521], ["P", 0.1649, 0.381, 0.1615], ["O", 0.2132, 0.876, 0.6712], ["O", 0.8684, 0.4727, 0.2548], ["Zr", 0.7837, 0.7518, 0.4791], ["P", 0.0605, 0.7778, 0.8695], ["O", 0.8289, 0.0645, 0.669], ["Zr", 0.9544, 0.158, 0.1274], ["Zr", 0.6484, 0.7033, 0.0542], ["O", 0.5934, 0.4887, 0.6441], ["P", 0.0723, 0.0803, 0.3963], ["O", 0.8143, 0.6536, 0.0719], ["O", 0.1951, 0.1275, 0.3693], ["Zr", 0.9091, 0.127, 0.8201], ["O", 0.1516, 0.6746, 0.5866], ["O", 0.0022, 0.0818, 0.2803], ["O", 0.6293, 0.5342, 0.1125], ["O", 0.3116, 0.6707, 0.0385], ["O", 0.0065, 0.1555, 0.4849], ["Zr", 0.8423, 0.2093, 0.5453], ["P", 0.9393, 0.6394, 0.0347], ["O", 0.1319, 0.7067, 0.3393], ["O", 0.5485, 0.0532, 0.3534], ["P", 0.5716, 0.7692, 0.7804], ["O", 0.6242, 0.8883, 0.7771], ["O", 0.1398, 0.8738, 0.9275], ["Zr", 0.6676, 0.0717, 0.7412], ["P", 0.4602, 0.0092, 0.6064], ["O", 0.6432, 0.6259, 0.4743], ["P", 0.1324, 0.0122, 0.9301], ["P", 0.264, 0.7232, 0.343], ["P", 0.9042, 0.5032, 0.5784], ["O", 0.6196, 0.6988, 0.8863], ["O", 0.4412, 0.7581, 0.7861], ["O", 0.5985, 0.0458, 0.9975], ["O", 0.7044, 0.8694, 0.0559], ["P", 0.4798, 0.3439, 0.9647], ["O", 0.0543, 0.0398, 0.0336], ["O", 0.4444, 0.6276, 0.5629], ["Zr", 0.0718, 0.8366, 0.5792], ["O", 0.4088, 0.2848, 0.3891], ["O", 0.3925, 0.4427, 0.9671], ["O", 0.4437, 0.8804, 0.6017], ["O", 0.0735, 0.0504, 0.8184], ["P", 0.6478, 0.0122, 0.4293], ["O", 0.1379, 0.4602, 0.2699], ["O", 0.961, 0.5351, 0.9598], ["O", 0.4763, 0.469, 0.2558], ["O", 0.6689, 0.3793, 0.2639], ["O", 0.6768, 0.8843, 0.4125], ["O", 0.8102, 0.4391, 0.8206], ["O", 0.0851, 0.9571, 0.4456], ["O", 0.5447, 0.3392, 0.0894], ["O", 0.5954, 0.0212, 0.5611], ["O", 0.8996, 0.8429, 0.5576], ["O", 0.8415, 0.6166, 0.5922], ["O", 0.8303, 0.2979, 0.3821], ["O", 0.7545, 0.0877, 0.4339], ["O", 0.7289, 0.2019, 0.8345]]}, "structure_after_r2scan": {"lattice_angstrom": [[11.505, -0.053, 0.11], [-0.053, 11.669, 0.185], [0.11, 0.185, 11.285]], "sites_fractional": [["O", 0.7937, 0.0598, 0.0992], ["P", 0.3711, 0.762, 0.1061], ["Zr", 0.3777, 0.1316, 0.3546], ["O", 0.313, 0.606, 0.344], ["P", 0.5768, 0.6043, 0.5794], ["O", 0.1492, 0.4312, 0.8215], ["O", 0.9781, 0.5051, 0.4666], ["P", 0.5731, 0.4389, 0.1838], ["O", 0.2473, 0.0564, 0.9489], ["O", 0.8178, 0.4028, 0.5876], ["Zr", 0.9909, 0.5899, 0.3023], ["O", 0.3803, 0.0696, 0.5287], ["O", 0.9581, 0.7544, 0.9451], ["O", 0.9508, 0.2407, 0.9518], ["O", 0.4937, 0.7258, 0.142], ["Zr", 0.4117, 0.0539, 0.0231], ["O", 0.1604, 0.4527, 0.0552], ["O", 0.248, 0.4222, 0.5171], ["Zr", 0.6874, 0.3616, 0.7417], ["O", 0.7849, 0.9945, 0.8938], ["O", 0.6289, 0.7078, 0.662], ["P", 0.8049, 0.3595, 0.2651], ["O", 0.3067, 0.5753, 0.7472], ["O", 0.2765, 0.3331, 0.2016], ["O", 0.4745, 0.0545, 0.7304], ["O", 0.9945, 0.4881, 0.68], ["O", 0.821, 0.2752, 0.1672], ["O", 0.0669, 0.2847, 0.1608], ["O", 0.865, 0.6943, 0.3376], ["O", 0.0146, 0.8189, 0.7433], ["Zr", 0.2523, 0.5411, 0.919], ["Zr", 0.1795, 0.5032, 0.649], ["Zr", 0.3311, 0.7423, 0.6443], ["O", 0.2867, 0.7965, 0.4465], ["O", 0.5642, 0.37, 0.8753], ["O", 0.3814, 0.877, 0.0394], ["O", 0.1425, 0.6787, 0.8619], ["Zr", 0.9691, 0.3908, 0.8503], ["O", 0.9388, 0.2609, 0.7147], ["P", 0.7189, 0.9931, 0.0153], ["O", 0.3857, 0.0842, 0.1818], ["O", 0.2961, 0.7874, 0.2232], ["O", 0.0243, 0.648, 0.1284], ["O", 0.6784, 0.2277, 0.6266], ["O", 0.424, 0.2244, 0.9622], ["Zr", 0.3168, 0.4258, 0.3548], ["P", 0.1568, 0.38, 0.1691], ["O", 0.2236, 0.8673, 0.6685], ["O", 0.8713, 0.4702, 0.2383], ["Zr", 0.7887, 0.7531, 0.4767], ["P", 0.0653, 0.7811, 0.8581], ["O", 0.8269, 0.0672, 0.6705], ["Zr", 0.9475, 0.1583, 0.1282], ["Zr", 0.6515, 0.7029, 0.057], ["O", 0.5955, 0.493, 0.6486], ["P", 0.077, 0.0904, 0.397], ["O", 0.8169, 0.6541, 0.071], ["O", 0.1974, 0.1447, 0.3681], ["Zr", 0.9078, 0.127, 0.8207], ["O", 0.1634, 0.6653, 0.5901], ["O", 0.0058, 0.0848, 0.2817], ["O", 0.6261, 0.5321, 0.1045], ["O", 0.3117, 0.6695, 0.0379], ["O", 0.0064, 0.1606, 0.4853], ["Zr", 0.842, 0.2138, 0.546], ["P", 0.9408, 0.6408, 0.0271], ["O", 0.1216, 0.7109, 0.3443], ["O", 0.5533, 0.0557, 0.3516], ["P", 0.5805, 0.768, 0.7777], ["O", 0.6308, 0.8866, 0.7714], ["O", 0.135, 0.8773, 0.9234], ["Zr", 0.6647, 0.0728, 0.7463], ["P", 0.4613, 0.0035, 0.6083], ["O", 0.6496, 0.6247, 0.4681], ["P", 0.1259, 0.0131, 0.9291], ["P", 0.2553, 0.7211, 0.345], ["P", 0.9029, 0.5053, 0.5804], ["O", 0.631, 0.6994, 0.8855], ["O", 0.4501, 0.7523, 0.7886], ["O", 0.5954, 0.0405, 0.9911], ["O", 0.7006, 0.8692, 0.0634], ["P", 0.4753, 0.343, 0.9715], ["O", 0.0418, 0.0366, 0.0314], ["O", 0.4505, 0.6301, 0.5595], ["Zr", 0.0916, 0.8301, 0.5625], ["O", 0.4129, 0.2856, 0.3857], ["O", 0.3871, 0.4387, 0.9725], ["O", 0.4498, 0.8765, 0.5967], ["O", 0.0739, 0.0563, 0.8137], ["P", 0.6522, 0.0178, 0.4296], ["O", 0.1314, 0.4578, 0.277], ["O", 0.9615, 0.5372, 0.955], ["O", 0.474, 0.4758, 0.259], ["O", 0.6673, 0.3861, 0.2672], ["O", 0.6858, 0.8925, 0.4181], ["O", 0.8078, 0.4353, 0.8271], ["O", 0.0994, 0.97, 0.4479], ["O", 0.5377, 0.3387, 0.0991], ["O", 0.5964, 0.026, 0.5633], ["O", 0.9206, 0.8324, 0.5355], ["O", 0.843, 0.6175, 0.5963], ["O", 0.8299, 0.3087, 0.385], ["O", 0.7568, 0.0961, 0.4319], ["O", 0.7281, 0.2003, 0.8388]]}, "run_times": ["r²SCAN and HSE06 on the channel's crystal in our DFT code (8 atoms): 46 s on 16 vCPUs (Intel Xeon).", "melt, quench and vibrations of the glass with PET-MAD, 6 runs (104 atoms): 822 to 900 s each on 4 vCPUs (Intel Xeon).", "r²SCAN relaxation of the glass in our DFT code, 6 runs (104 atoms): 122 to 902 s each on 16 vCPUs (AMD EPYC, Intel Xeon).", "levels of the glass in our DFT code, once with HSE06 and twice with dielectric-dependent PBE0, 6 runs (104 atoms): 188 to 591 s each on 16 vCPUs (AMD EPYC, Intel Xeon).", "melt and quench of the insulator on the channel with PET-MAD, 10 runs (230 atoms): 764 to 1,260 s each on 16 vCPUs (AMD EPYC).", "r²SCAN relaxation of the stack in our DFT code, 10 runs (230 atoms): 311 to 726 s each on 16 vCPUs (AMD EPYC, Intel Xeon)."]}